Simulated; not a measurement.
{"formula": "ZrPd3", "space_group": "P6_3/mmc", "property": "optical response and colour of a metal", "method": {"name": "r²SCAN", "program": "dft", "known_error": "In our tests on 21 metals, its reflectance near 633 nm missed the measured one by 4 percentage points in the median, but by 19 to 28 in copper, TiN and AuAl₂, and in an earlier test by 38 in VN."}, "notes": ["The spectrum is that of independent particles, without local fields or spin–orbit coupling. The free electrons' damping isn't calculated, but taken as 0.1 eV. The transitions between bands are smeared by 0.1 eV, and their lifetimes, which would smooth peaks and dips, are left out.", "A reflectance is a flat surface's at normal incidence, and the colour is that of its mirror reflection in daylight. They and ε are means over polarisations. The film is free-standing and has that mean ε, and the sunlight is AM1.5G. The sphere is far smaller than the wavelength, and a value for a range is a mean over photon energy. The dip is the lowest clear local minimum from 390 to 750 nm, and its place is only rough.", "The lowest plasmon is taken as the first energy at which ε₁ rises through zero with an ε₂ under 2, or under 5 if that zero is sharp. The strongest peak of energy loss can lie far higher. Over 8 eV ε₁ often grazes zero, so the plasmon can be many eV wide, and another zero could have counted. Its energy hasn't been tested against measurement.", "The remaining notes are on the crystal's structure and ground state.", "A crystal with this formula and space group has been made, but this one began from another, predicted structure, and needn't have the same arrangement of atoms."], "values": {"unscreened_plasma_energy_of_free_electrons_eV": 3.57, "least_unscreened_plasma_energy_over_polarisations_eV": 3.17, "polarisation_of_plasmon_and_onset": "along c", "lowest_plasmon_eV": 10.2, "interband_onset_eV": null, "reflectance_percent": {"450 nm": 57, "550 nm": 61, "633 nm": 51, "650 nm": 50}, "permittivity_at_633_nm": {"ε1": 24, "ε2": 21}, "dip_in_reflectance": {"wavelength_nm": 740, "reflectance_percent": 47}, "interband_ε2": {"0.5 eV": 12, "0.75 eV": 12, "1 eV": 15, "1.25 eV": 27, "1.5 eV": 21, "2 eV": 23, "3 eV": 23, "5 eV": 10}, "colour_CIELAB": {"L*": 81, "a*": -8, "b*": 1, "C*": 8}, "sunlight_absorbed_by_an_opaque_piece_percent": 46, "daylight_through_a_10_nm_film_percent": 11, "width_of_hyperbolic_range_eV": 0.0, "absorption_of_a_small_sphere_in_water_um2_per_um3": {"400 to 700 nm": 8.0, "700 to 1350 nm": 3.6}, "mean_interband_ε2_from_800_to_2500_nm": 18}, "structure": {"cell": {"a": 5.637, "c": 4.656}, "sites": [["Zr", "2c", "1/3", "2/3", 0.25], ["Pd", "6h", 0.8356, 0.6712, 0.25]], "relaxed_in": "r²SCAN", "starting_structure": "a calculated one from the Alexandria database"}, "ground_state": {"method": "r²SCAN", "program": "dft", "energy_above_hull_meV_per_atom": 19, "magnetic_order": "none"}, "notes_on_the_results": {"notes": ["The free electrons' plasma energy is 3.57 eV (3.2 across c and 4.3 along c). The plasmon is given for light polarised along c, where the crystal conducts best. That polarisation's ε₁ first rises through zero at 0.81 eV, but with an ε₂ of 15 that is too damped to count as a plasmon. The lowest zero that is sharp, or has little loss, is the plasmon at 10.20 eV.", "Up to 8 eV, the mean ε₂ of the transitions between bands has local peaks of 28 at 1.3 eV and 44 at 2.3 eV. For light polarised along c, the ε₂ of the transitions between bands is already over 1 at 0.3 eV, the lowest energy that is looked at, so no onset is given. A clear window, in which it stays under 1 just above the plasmon, is looked for only where the plasmon lies under 5 eV.", "At 633 nm, depending on the polarisation, it reflects 54% across c and 46% along c, a contrast of 8 points.", "Between 0.5 and 5 eV, a small sphere of it in water absorbs with its most prominent peak at 1.55 eV, where its cross-section for each volume is 5.3 μm² per μm³ and ε is 6.0 + 17i for the polarisation that absorbs most. By 5 eV that cross-section has risen further, to 54. The sphere's plasmon needs ε₁ near −3.5 and a small ε₂.", "From 2.39 eV to 3.45 eV, ε₁ is negative for one polarisation and positive for another, and that is the widest of several such stretches. But to count as hyperbolic it has to be larger in size than ε₂ in both, and no such range is 0.05 eV wide. Within that stretch it comes nearest at 3.09 eV, where ε is −2.8 + 24i across c and 2.2 + 20i along c.", "The remaining notes are on the crystal's structure and ground state.", "The crystal lies 19 meV per atom above another structure of this formula, a measured one (COD 1523504) in space group P6_3/mmc too but with its atoms arranged differently."]}, "run_times": {"this_property": ["r²SCAN single point with independent-particle optics (8 atoms, 640 k-points, 147 bands, k·p interpolation between the k-points): 82 s on 4 vCPUs (AMD EPYC)."]}}